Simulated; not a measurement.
{"series": "A free film of a compound in the phase polar orthorhombic (Pca2₁) with (001) faces, 6 layers of cations thick, at its crystal's own lattice, with 1 × (O replaced by N on the polarisation's positive face and H⁺ added on its negative one) in the cell", "what_changes": "the compound", "about": "These values are gathered from the members' own records, and the series may have further members that aren't given here. A pair of members is compared in the methods that have both. The methods disagree on it if two put it in opposite orders, each by more than any stated margin, and it's otherwise too close to tell if one is within that margin. Signs are counted likewise. A percentage is null where the mean size is within the margin. Agreement between methods doesn't show that they're right.", "quantities": [{"quantity": "the mean surface energy of its two faces, against free NH3 and H2O at 0 K, in J/m²", "methods_and_checks": ["Single points, in VASP unless another code is named, on r²SCAN+rVV10 structures that the learned potential PET-MAD searched, at 0 K with static nuclei. One-shot HSE06 is HSE06's energy and levels on r²SCAN+rVV10's orbitals, without self-consistency. It hasn't been checked against measurements. A search with twice the effort, from another seed, found a lower form, by over 0.02 J/m², in 3 of 34 films with an ending or moved ions that keep their phase. The largest gain was 0.09 J/m², or 8% of their mean surface energy. The records give the forms so found, but a film with no such start may have missed as much."], "members": [{"member": "HfO2", "r²SCAN+rVV10": 2.779, "r²SCAN": 2.534, "PBEsol": 2.324, "LDA": 2.55, "one-shot HSE06": 2.333, "HSE06": 2.326}, {"member": "ZrO2", "r²SCAN+rVV10": 2.546, "r²SCAN": 2.317, "PBEsol": 2.113, "LDA": 2.344, "one-shot HSE06": 2.153, "HSE06": 2.151}, {"member": "Hf0.5Zr0.5O2", "r²SCAN+rVV10": 2.657, "r²SCAN": 2.419, "PBEsol": 2.214, "LDA": 2.445, "one-shot HSE06": 2.24, "HSE06": 2.236}], "agreement": {"margin": 0.02, "all methods": {"on_each_member's_sign": {"agree": 3, "disagree": 0}, "on_each_pair's_order": {"agree": 3, "disagree": 0}}, "r²SCAN against r²SCAN+rVV10": {"on_each_member's_sign": {"agree": 3, "disagree": 0}, "on_each_pair's_order": {"agree": 3, "disagree": 0}, "mean_difference": -0.237, "mean_absolute_difference_as_percent_of_the_mean_size": 8.9, "mean_absolute_difference_in_changes_between_members_as_percent_of_their_mean_size": 6.9}, "PBEsol against r²SCAN+rVV10": {"on_each_member's_sign": {"agree": 3, "disagree": 0}, "on_each_pair's_order": {"agree": 3, "disagree": 0}, "mean_difference": -0.444, "mean_absolute_difference_as_percent_of_the_mean_size": 16.7, "mean_absolute_difference_in_changes_between_members_as_percent_of_their_mean_size": 9.4}, "LDA against r²SCAN+rVV10": {"on_each_member's_sign": {"agree": 3, "disagree": 0}, "on_each_pair's_order": {"agree": 3, "disagree": 0}, "mean_difference": -0.214, "mean_absolute_difference_as_percent_of_the_mean_size": 8.1, "mean_absolute_difference_in_changes_between_members_as_percent_of_their_mean_size": 11.6}, "one-shot HSE06 against r²SCAN+rVV10": {"on_each_member's_sign": {"agree": 3, "disagree": 0}, "on_each_pair's_order": {"agree": 3, "disagree": 0}, "mean_difference": -0.419, "mean_absolute_difference_as_percent_of_the_mean_size": 15.7, "mean_absolute_difference_in_changes_between_members_as_percent_of_their_mean_size": 22.7}, "HSE06 against r²SCAN+rVV10": {"on_each_member's_sign": {"agree": 3, "disagree": 0}, "on_each_pair's_order": {"agree": 3, "disagree": 0}, "mean_difference": -0.423, "mean_absolute_difference_as_percent_of_the_mean_size": 15.9, "mean_absolute_difference_in_changes_between_members_as_percent_of_their_mean_size": 24.9}}}, {"quantity": "the film's energy over the compound's usual crystal, against free NH3 and H2O at 0 K, in meV per cation", "methods_and_checks": ["Single points, in VASP unless another code is named, on r²SCAN+rVV10 structures that the learned potential PET-MAD searched, at 0 K with static nuclei. One-shot HSE06 is HSE06's energy and levels on r²SCAN+rVV10's orbitals, without self-consistency. It hasn't been checked against measurements. A search with twice the effort, from another seed, found a lower form, by over 0.02 J/m², in 3 of 34 films with an ending or moved ions that keep their phase. The largest gain was 0.09 J/m², or 8% of their mean surface energy. The records give the forms so found, but a film with no such start may have missed as much."], "members": [{"member": "HfO2", "r²SCAN+rVV10": 802.2, "r²SCAN": 752.3, "PBEsol": 693.4, "LDA": 743.6, "one-shot HSE06": 707.7, "HSE06": 706.5}, {"member": "ZrO2", "r²SCAN+rVV10": 741.8, "r²SCAN": 693.4, "PBEsol": 638.9, "LDA": 690.9, "one-shot HSE06": 660.3, "HSE06": 659.9}, {"member": "Hf0.5Zr0.5O2", "r²SCAN+rVV10": 770.3, "r²SCAN": 720.8, "PBEsol": 664.9, "LDA": 716.4, "one-shot HSE06": 682.8, "HSE06": 682.3}], "agreement": {"margin": 3.0, "all methods": {"on_each_member's_sign": {"agree": 3, "disagree": 0}, "on_each_pair's_order": {"agree": 3, "disagree": 0}}, "r²SCAN against r²SCAN+rVV10": {"on_each_member's_sign": {"agree": 3, "disagree": 0}, "on_each_pair's_order": {"agree": 3, "disagree": 0}, "mean_difference": -49.3, "mean_absolute_difference_as_percent_of_the_mean_size": 6.4, "mean_absolute_difference_in_changes_between_members_as_percent_of_their_mean_size": 2.5}, "PBEsol against r²SCAN+rVV10": {"on_each_member's_sign": {"agree": 3, "disagree": 0}, "on_each_pair's_order": {"agree": 3, "disagree": 0}, "mean_difference": -106.0, "mean_absolute_difference_as_percent_of_the_mean_size": 13.7, "mean_absolute_difference_in_changes_between_members_as_percent_of_their_mean_size": 9.8}, "LDA against r²SCAN+rVV10": {"on_each_member's_sign": {"agree": 3, "disagree": 0}, "on_each_pair's_order": {"agree": 3, "disagree": 0}, "mean_difference": -54.5, "mean_absolute_difference_as_percent_of_the_mean_size": 7.1, "mean_absolute_difference_in_changes_between_members_as_percent_of_their_mean_size": 12.7}, "one-shot HSE06 against r²SCAN+rVV10": {"on_each_member's_sign": {"agree": 3, "disagree": 0}, "on_each_pair's_order": {"agree": 3, "disagree": 0}, "mean_difference": -87.8, "mean_absolute_difference_as_percent_of_the_mean_size": 11.4, "mean_absolute_difference_in_changes_between_members_as_percent_of_their_mean_size": 21.5}, "HSE06 against r²SCAN+rVV10": {"on_each_member's_sign": {"agree": 3, "disagree": 0}, "on_each_pair's_order": {"agree": 3, "disagree": 0}, "mean_difference": -88.5, "mean_absolute_difference_as_percent_of_the_mean_size": 11.5, "mean_absolute_difference_in_changes_between_members_as_percent_of_their_mean_size": 22.8}}}, {"quantity": "the film's gap, in eV", "methods_and_checks": ["Single points, in VASP unless another code is named, on r²SCAN+rVV10 structures that the learned potential PET-MAD searched, at 0 K with static nuclei. One-shot HSE06 is HSE06's energy and levels on r²SCAN+rVV10's orbitals, without self-consistency. The crystals' ionisation energies in HSE06, one-shot or self-consistent, against 9 from photoemission on oxides and GaN: 7% off on average (our mark is 10%), and 3 are too large in size; the changes between them are 71% off (mark 50%), and 24 of 27 go the right way. This missed our marks. A search with twice the effort, from another seed, found a lower form, by over 0.02 J/m², in 3 of 34 films with an ending or moved ions that keep their phase. The largest gain was 0.09 J/m², or 8% of their mean surface energy. The records give the forms so found, but a film with no such start may have missed as much. With hydrogen on the faces, the levels depend on which of several nearly tied arrangements is lowest. In 33 of our first 94 watered films with several forms, those within 0.1 eV of each other differed by over 0.5 eV in the vacuum's step, and by up to 1.9 eV, or 30% of an ionisation energy. One-shot gaps are wider than self-consistent ones by 10% in TiO2, 32% in CeO2, and within 5% of them in our other compounds that had both."], "members": [{"member": "HfO2", "r²SCAN+rVV10": 3.72, "one-shot HSE06": 4.8, "HSE06": 4.74}, {"member": "ZrO2", "r²SCAN+rVV10": 3.37, "one-shot HSE06": 4.37, "HSE06": 4.3}, {"member": "Hf0.5Zr0.5O2", "r²SCAN+rVV10": 3.53, "one-shot HSE06": 4.54, "HSE06": 4.47}], "agreement": {"margin": 0.05, "all methods": {"on_each_member's_sign": {"agree": 3, "disagree": 0}, "on_each_pair's_order": {"agree": 3, "disagree": 0}}, "one-shot HSE06 against r²SCAN+rVV10": {"on_each_member's_sign": {"agree": 3, "disagree": 0}, "on_each_pair's_order": {"agree": 3, "disagree": 0}, "mean_difference": 1.03, "mean_absolute_difference_as_percent_of_the_mean_size": 29.1, "mean_absolute_difference_in_changes_between_members_as_percent_of_their_mean_size": 22.9}, "HSE06 against r²SCAN+rVV10": {"on_each_member's_sign": {"agree": 3, "disagree": 0}, "on_each_pair's_order": {"agree": 3, "disagree": 0}, "mean_difference": 0.963, "mean_absolute_difference_as_percent_of_the_mean_size": 27.2, "mean_absolute_difference_in_changes_between_members_as_percent_of_their_mean_size": 25.7}}}, {"quantity": "the crystal's ionisation energy through the film's faces, as their mean, in eV", "methods_and_checks": ["Single points, in VASP unless another code is named, on r²SCAN+rVV10 structures that the learned potential PET-MAD searched, at 0 K with static nuclei. One-shot HSE06 is HSE06's energy and levels on r²SCAN+rVV10's orbitals, without self-consistency. The crystals' ionisation energies in HSE06, one-shot or self-consistent, against 9 from photoemission on oxides and GaN: 7% off on average (our mark is 10%), and 3 are too large in size; the changes between them are 71% off (mark 50%), and 24 of 27 go the right way. This missed our marks. A search with twice the effort, from another seed, found a lower form, by over 0.02 J/m², in 3 of 34 films with an ending or moved ions that keep their phase. The largest gain was 0.09 J/m², or 8% of their mean surface energy. The records give the forms so found, but a film with no such start may have missed as much. With hydrogen on the faces, the levels depend on which of several nearly tied arrangements is lowest. In 33 of our first 94 watered films with several forms, those within 0.1 eV of each other differed by over 0.5 eV in the vacuum's step, and by up to 1.9 eV, or 30% of an ionisation energy. One-shot gaps are wider than self-consistent ones by 10% in TiO2, 32% in CeO2, and within 5% of them in our other compounds that had both."], "members": [{"member": "HfO2", "r²SCAN+rVV10": 7.15, "one-shot HSE06": 7.91, "HSE06": 7.88}, {"member": "ZrO2", "r²SCAN+rVV10": 7.44, "one-shot HSE06": 8.19, "HSE06": 8.21}, {"member": "Hf0.5Zr0.5O2", "r²SCAN+rVV10": 7.4, "one-shot HSE06": 8.15, "HSE06": 8.14}], "agreement": {"margin": 0.05, "all methods": {"on_each_member's_sign": {"agree": 3, "disagree": 0}, "on_each_pair's_order": {"agree": 2, "disagree": 0, "too_close_to_tell": 1}}, "one-shot HSE06 against r²SCAN+rVV10": {"on_each_member's_sign": {"agree": 3, "disagree": 0}, "on_each_pair's_order": {"agree": 2, "disagree": 0, "too_close_to_tell": 1}, "mean_difference": 0.753, "mean_absolute_difference_as_percent_of_the_mean_size": 10.3, "mean_absolute_difference_in_changes_between_members_as_percent_of_their_mean_size": 3.4}, "HSE06 against r²SCAN+rVV10": {"on_each_member's_sign": {"agree": 3, "disagree": 0}, "on_each_pair's_order": {"agree": 2, "disagree": 0, "too_close_to_tell": 1}, "mean_difference": 0.747, "mean_absolute_difference_as_percent_of_the_mean_size": 10.2, "mean_absolute_difference_in_changes_between_members_as_percent_of_their_mean_size": 13.8}}}, {"quantity": "the mean surface stress, in N/m", "methods_and_checks": ["Single points, in VASP unless another code is named, on r²SCAN+rVV10 structures that the learned potential PET-MAD searched, at 0 K with static nuclei. One-shot HSE06 is HSE06's energy and levels on r²SCAN+rVV10's orbitals, without self-consistency. It hasn't been checked against measurements. A search with twice the effort, from another seed, found a lower form, by over 0.02 J/m², in 3 of 34 films with an ending or moved ions that keep their phase. The largest gain was 0.09 J/m², or 8% of their mean surface energy. The records give the forms so found, but a film with no such start may have missed as much."], "members": [{"member": "HfO2", "r²SCAN+rVV10": -1.11}, {"member": "ZrO2", "r²SCAN+rVV10": -0.94}, {"member": "Hf0.5Zr0.5O2", "r²SCAN+rVV10": -1.07}]}, {"quantity": "the vacuum's level beside the polarisation's negative face, over that beside its positive one, in eV", "methods_and_checks": ["Single points, in VASP unless another code is named, on r²SCAN+rVV10 structures that the learned potential PET-MAD searched, at 0 K with static nuclei. One-shot HSE06 is HSE06's energy and levels on r²SCAN+rVV10's orbitals, without self-consistency. It hasn't been checked against measurements. A search with twice the effort, from another seed, found a lower form, by over 0.02 J/m², in 3 of 34 films with an ending or moved ions that keep their phase. The largest gain was 0.09 J/m², or 8% of their mean surface energy. The records give the forms so found, but a film with no such start may have missed as much. With hydrogen on the faces, the levels depend on which of several nearly tied arrangements is lowest. In 33 of our first 94 watered films with several forms, those within 0.1 eV of each other differed by over 0.5 eV in the vacuum's step, and by up to 1.9 eV, or 30% of an ionisation energy."], "members": [{"member": "HfO2", "r²SCAN+rVV10": -0.54, "r²SCAN": -0.55, "PBEsol": -0.53, "LDA": -0.54}, {"member": "ZrO2", "r²SCAN+rVV10": -1.32, "r²SCAN": -1.33, "PBEsol": -1.23, "LDA": -1.26}, {"member": "Hf0.5Zr0.5O2", "r²SCAN+rVV10": -1.36, "r²SCAN": -1.36, "PBEsol": -1.27, "LDA": -1.29}], "agreement": {"margin": 0.05, "all methods": {"on_each_member's_sign": {"agree": 3, "disagree": 0}, "on_each_pair's_order": {"agree": 2, "disagree": 0, "too_close_to_tell": 1}}, "r²SCAN against r²SCAN+rVV10": {"on_each_member's_sign": {"agree": 3, "disagree": 0}, "on_each_pair's_order": {"agree": 2, "disagree": 0, "too_close_to_tell": 1}, "mean_difference": -0.00667, "mean_absolute_difference_as_percent_of_the_mean_size": 0.6, "mean_absolute_difference_in_changes_between_members_as_percent_of_their_mean_size": 1.2}, "PBEsol against r²SCAN+rVV10": {"on_each_member's_sign": {"agree": 3, "disagree": 0}, "on_each_pair's_order": {"agree": 2, "disagree": 0, "too_close_to_tell": 1}, "mean_difference": 0.0633, "mean_absolute_difference_as_percent_of_the_mean_size": 5.9, "mean_absolute_difference_in_changes_between_members_as_percent_of_their_mean_size": 9.8}, "LDA against r²SCAN+rVV10": {"on_each_member's_sign": {"agree": 3, "disagree": 0}, "on_each_pair's_order": {"agree": 2, "disagree": 0, "too_close_to_tell": 1}, "mean_difference": 0.0433, "mean_absolute_difference_as_percent_of_the_mean_size": 4.0, "mean_absolute_difference_in_changes_between_members_as_percent_of_their_mean_size": 8.5}}}, {"quantity": "the polar shift in the film's middle, as a percentage of the crystal's", "methods_and_checks": ["Single points, in VASP unless another code is named, on r²SCAN+rVV10 structures that the learned potential PET-MAD searched, at 0 K with static nuclei. One-shot HSE06 is HSE06's energy and levels on r²SCAN+rVV10's orbitals, without self-consistency. It hasn't been checked against measurements. A search with twice the effort, from another seed, found a lower form, by over 0.02 J/m², in 3 of 34 films with an ending or moved ions that keep their phase. The largest gain was 0.09 J/m², or 8% of their mean surface energy. The records give the forms so found, but a film with no such start may have missed as much. With hydrogen on the faces, the levels depend on which of several nearly tied arrangements is lowest. In 33 of our first 94 watered films with several forms, those within 0.1 eV of each other differed by over 0.5 eV in the vacuum's step, and by up to 1.9 eV, or 30% of an ionisation energy."], "members": [{"member": "HfO2", "r²SCAN+rVV10": 110.0}, {"member": "ZrO2", "r²SCAN+rVV10": 108.0}, {"member": "Hf0.5Zr0.5O2", "r²SCAN+rVV10": 108.0}]}]}